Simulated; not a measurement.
{"formula": "MgSnAsP", "space_group": "I2_12_12_1", "property": "band gap", "method": {"name": "HSE06, without phonons or spin–orbit coupling, but for the values that name the coupling", "program": "dft", "known_error": "In our tests on 150 semiconductors to which it gave 1 to 4 eV, HSE06 missed the measured gap by 0.3 eV on average, and was up to about 1 eV too narrow in ionic ones."}, "notes": ["The change that spin–orbit coupling makes to the gap is from HSE06 made self-consistent with it.", "In our tests on 16 gaps under 4 eV, HSE06 with the coupling was 0.2 eV narrower than measured on average, and it can be 1 eV narrower in an ionic crystal."], "structure": {"cell": {"a": 5.931, "b": 6.012, "c": 11.677}, "sites": [["Mg", "4c", 0, 0.25, 0.1169], ["Sn", "4c", 0, 0.25, 0.6236], ["As", "4a", 0.7562, 0, 0.25], ["P", "4b", 0.25, 0.9916, 0]], "relaxed_in": "r²SCAN+rVV10", "starting_structure": "a calculated one from the Open Quantum Materials Database"}, "values": {"band_gap_eV": 1.72, "gap_type": "direct", "valence_top_at": "Γ", "conduction_bottom_at": "Γ", "least_direct_gap_eV": 1.72, "band_gap_with_spin_orbit_eV": 1.66, "least_direct_gap_with_spin_orbit_eV": 1.66}, "ground_state": {"method": "r²SCAN+rVV10", "program": "dft", "energy_above_hull_meV_per_atom": 3, "band_gap_eV": 1.39, "band_gap_with_spin_orbit_eV": 1.35, "magnetic_order": "none"}, "run_times": {"this_property": ["HSE06 single point with band energies (8 atoms, 75 k-points, bands at 3 k-points): 45 s on 16 vCPUs (AMD EPYC).", "HSE06 single point (8 atoms, 16 k-points): 20 s on 16 vCPUs (AMD EPYC).", "HSE06+SOC single point (8 atoms, 16 k-points): 67 s on 16 vCPUs (Intel Xeon).", "Together these used 35 vCPU-minutes."]}}